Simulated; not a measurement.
{"formula": "Rb2KNpF8", "space_group": "I-4m2", "property": "electric field gradients and quadrupole couplings", "method": {"name": "r²SCAN+U (U = 1 eV on Np)", "program": "dft", "known_error": "In our tests on 74 crystals, none a known magnet or with a U, 83 quadrupole couplings lay typically 10% from the measured ones, but small ones can be far off, and in four salts with nearly degenerate d orbitals Fe's Mössbauer splittings were mostly 1.6 to 3 times too large."}, "notes": ["The gradients are for atoms at rest. Vzz is the tensor's principal value of largest size. A coupling is the size of eQVzz/h, for the isotope's tabulated quadrupole moment Q (Stone, IAEA, INDC(NDS)-0833, 2021). A site's number counts its element's sites in the structure's order.", "Spin–orbit coupling is left out, which can move the gradients at and beside Np. In our tests it moved some heavy elements' by next to nothing, and Bi's in Bi₂Se₃ by over half.", "The gradients are those of the magnetic state, whose order, uneven filling of the orbitals or slight distortion can give a site a gradient or an asymmetry that the structure's symmetry forbids. Where it makes a site's atoms differ, the largest is given. An NQR line leaves out the hyperfine field of that order, which would split it.", "The remaining notes are on the crystal's structure and ground state.", "The ground state's moments on neptunium are the spins alone, without the orbital moments that spin–orbit coupling brings. The real moments on neptunium, and their order, may be quite different, or they may vanish.", "With spin–orbit coupling a gap in r²SCAN+U is usually too narrow, so it needn't be nearer the real one than the gap without.", "r²SCAN+U can choose the wrong magnetic order, or give one to a crystal that really has none."], "caution": "The crystal's structure or ground state is in some doubt; see the notes after the results.", "structure": {"cell": {"a": 6.122, "c": 11.81}, "sites": [["Rb", "2a", 0, 0, 0], ["Rb", "2c", 0, 0.5, 0.25], ["K", "2b", 0, 0, 0.5], ["Np", "2d", 0, 0.5, 0.75], ["F", "16j", 0.2039, 0.2914, 0.6424]], "relaxed_in": "r²SCAN+U (U = 1 eV on Np)", "starting_structure": "a calculated one from the Alexandria database"}, "values": {"sites": {"Rb1": {"Vzz_1e21_V_per_m2": -1.69, "asymmetry": 0.19, "isotope": "87Rb", "quadrupole_coupling_size_MHz": 5.45, "highest_NQR_line_MHz": 2.74}, "Rb2": {"Vzz_1e21_V_per_m2": 6.1, "asymmetry": 0.03, "isotope": "87Rb", "quadrupole_coupling_size_MHz": 19.7, "highest_NQR_line_MHz": 9.84}, "K": {"Vzz_1e21_V_per_m2": -0.78, "asymmetry": 0.1, "Vzz_axis": "along c", "isotope": "39K", "quadrupole_coupling_size_MHz": 1.14, "highest_NQR_line_MHz": 0.57}, "Np": {"Vzz_1e21_V_per_m2": null}, "F": {"Vzz_1e21_V_per_m2": 7.08, "asymmetry": 0.23}}}, "ground_state": {"method": "r²SCAN+U", "program": "dft", "energy_above_hull_meV_per_atom": 3, "magnetic_order": "ferromagnetic", "kind_of_order_is_decided_in_this_method": false}, "notes_on_the_results": {"notes": ["In 10²¹ V/m², Vzz comes out as −18.8 (asymmetry 0.02) at Np. That isn't given as a value, since the f shell may be partly filled, and this calculation can't be relied on for which of its orbitals are filled.", "The remaining notes are on the crystal's structure and ground state.", "The magnetic order is undecided, since the lowest states are too close to rank with confidence.", "The electrons with a U may settle in several states, and this is the lowest that a search found in this cell."]}, "run_times": {"this_property": ["r²SCAN+U single point with electric field gradients (12 atoms, 200 k-points, spin-polarised): 39 s on 16 vCPUs (Intel Xeon)."]}}